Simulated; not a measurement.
{"formula": "Sr3Mn2O6", "space_group": "I4/mmm", "property": "Bader charges", "method": {"name": "r²SCAN+U (U = 1.7 eV on Mn), with Bader's analysis of the density", "program": "our DFT code", "known_error": "In our tests on over 100 crystals, our DFT code's and VASP's mean charges of an element differed by 0.01 e in the median, and by about 0.3 e at most, in perchlorates, where our DFT code's match a calculation with all the electrons."}, "notes": ["Sites are numbered by element in the order of the structure's list, and are given only where an element's atoms differ by 0.05 e or more.", "A Bader charge is not an oxidation state: in a salt it's usually smaller, and in an alloy it also counts how the atoms share the space.", "Our own script averages the atoms' charges, and gives any maximum of the density on a bond between two like atoms of a non-metal or metalloid to those atoms.", "The remaining notes are on the crystal's structure and ground state.", "In our tests on oxides, the gap in r²SCAN with a U missed measured ones by 0.5 eV on average, and was about as often too wide as too narrow.", "r²SCAN+U can choose the wrong magnetic order, or give one to a crystal that really has none."], "caution": "The crystal's structure or ground state is in some doubt; see the notes after the results.", "structure": {"cell": {"a": 3.807, "c": 20.427}, "sites": [["Sr", "2a", 0, 0, 0], ["Sr", "4e", 0, 0, 0.1843], ["Mn", "4e", 0, 0, 0.4029], ["O", "4e", 0, 0, 0.3045], ["O", "8g", 0, 0.5, 0.0839]], "relaxed_in": "r²SCAN+U (U = 1.7 eV on Mn)", "starting_structure": "a calculated one from the Alexandria database"}, "values": {"mean_charges_e": {"Sr": 1.58, "Mn": 1.72, "O": -1.36}, "charges_of_unlike_sites_e": {"O1": -1.44, "O2": -1.32}, "mean_basin_volumes_Å3": {"Sr": 16.0, "Mn": 9.2, "O": 13.6}}, "ground_state": {"method": "r²SCAN+U", "program": "our DFT code", "energy_above_hull_meV_per_atom": 27, "magnetic_order": "antiferromagnetic"}, "notes_on_the_results": {"notes": ["The remaining notes are on the crystal's structure and ground state.", "Another structure of this formula, one built by analogy with a form of Sr₃Co₂O₆, in space group R-3c, lies 23 meV per atom below the crystal.", "In rougher runs, whose k-points may differ, another magnetic order lies only 1.7 meV per Mn above the one that is given, and has a gap in r²SCAN+U that is about 0.8 eV narrower."]}, "run_times": {"this_property": ["Our DFT code, r²SCAN+U single point with Bader charges (22 atoms, 128 k-points, spin-polarised): 23 s on 16 vCPUs (AMD EPYC)."]}}